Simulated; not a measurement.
{"material": "amorphous SiO₂/largely crystalline HfO₂ with an oxide layer of 75% Pr and 25% Sr", "family": "dipole layers between amorphous silica and largely crystalline hafnia", "design": {"dopant": "Sr", "codopant": "Pr", "share": 75}, "added_cations_1e14_per_cm2": {"Pr": 5.44, "Sr": 1.81}, "method": "Learned potentials made this structure. NEP89 quenched the two films, and PET-MAD relaxed them, and then, with every mass set to 25 u, melted the middle of the stack at 5000 K, held it at 3200 K for 4.5 ps, cooled it to 1400 K in 9 ps and then to 100 K, and relaxed it. r²SCAN in our DFT code at 500 eV (PAW, Γ point, dipole correction) then relaxed it for up to 12 steps, towards 0.12 eV/Å. Atoms tagged 0 stayed where the potentials put them, and those tagged 2 moved as one body. The undoped stacks' and crystalline oxides' values were calculated beforehand in our DFT code, with the same PAW files. A threshold shift is the vacuum step of a blank, which is the same stack with a layer of HfO₂, less this stack's. The learned potential is poor for open 4f shells, so it melted La in place of Pr, and only the DFT relaxation tells the two apart. There Pr is trivalent, with its 4f electrons held in the core, so their levels are left out of the gap.", "check_against_measurements": "This method missed its check: for six elements, differences between mean shifts were 0.32 V off, where 0.25 was allowed and predicting no change gives 0.44. That supports a large change's direction, and not its size. The other quantities are unchecked. No measured shift was compared for Pr. Measured with Sr alone, in other stacks: the most negative of five caps of unknown dose (Kirsch et al., Applied Physics Letters, 2008), whose shifts were 0.25 to 0.6 V in size (Sivasubramani et al., VLSI Symposium 2007).", "limits": "There is no silicon channel, gate metal or fixed charge, and the layer was put at the interface by hand. The potentials have no explicit long-range electrostatics. PET-MAD's energies favour large dipoles more than r²SCAN's do, so it probably exaggerates differences between layers. The slab's free faces can set its gap. The melt's height is fixed by an assumed volume for each oxide, which the added thickness mostly repeats.", "note": "This is one small glass. Its step scatters from glass to glass by 0.6 to 1.2 V, depending on the layer, so only the mean of many is a prediction. A state's shares are as our DFT code divides it among the atoms, and another division would give other shares.", "caution": "Some of these results are doubtful; see the notes after them.", "zero_of_the_shifts": "The blank only adds HfO₂ to HfO₂, which should shift nothing, yet its vacuum step lies 0.26 ± 0.05 V from that of the stack with no layer, for an unknown cause. So the zero of these shifts is unsure by about that much, and those from the blank were mostly more negative than the measured ones.", "threshold_shift_of_all_cells_V": {"mean": -0.801, "standard_error": 0.067, "cells": 128, "mean_from_the_stack_with_no_layer": -0.536}, "r2SCAN": {"vacuum_step_hafnia_less_silica_eV": 0.596, "slab_gap_eV": 3.517, "highest_filled_state_shares": {"O": 0.95, "Si": 0.0, "Hf": 0.04, "Sr": 0.0, "Pr": 0.0}, "lowest_empty_state_shares": {"O": 0.64, "Si": 0.33, "Hf": 0.0, "Sr": 0.01, "Pr": 0.01}, "threshold_shift_V": -2.014, "largest_force_left_eV_per_angstrom": 0.35, "dopants": {"Pr": {"effective_coordination_number": 5.93, "oxygen_bond_angstrom": 2.47, "share_of_its_oxygens_on_Si": 0.39, "share_of_its_oxygens_on_Hf": 0.68}, "Sr": {"effective_coordination_number": 4.84, "oxygen_bond_angstrom": 2.519, "share_of_its_oxygens_on_Si": 0.73, "share_of_its_oxygens_on_Hf": 0.36}}, "Si_O_Si_bridges": 42, "oxygens_on_one_Si": 13, "O_O_bonds": 0}, "structure_from_the_learned_potentials": {"cell_angstrom": [10.5, 10.5, 30.0], "elements": "O O O O O O Si O O O O O Si Si O O Si O O Si O O Si Si O O O Si O Si Si O O O O O Si O O O Si O O Si Si Si O Si Si Si Si Si O O Si Si O O O O O Si O O Si O O O O O O O Hf O Hf Hf O Hf Hf Hf O Hf O O O O O O O Hf Hf O Hf Hf O O O O Hf O O O Hf O O O O Hf O O O O O Hf O O O Hf Hf Hf O Hf O O O Hf Hf O O O O O O O O O O Hf Hf O O O Hf O O O Sr O O O O Pr O O Pr Sr Pr Pr O Pr Pr O O", "tags": "1101110100001111010000111111010101100110101000101111100111111001100000012111212122221221212121112122112121121112211121111222212211221222212111221111111111111111111", "positions_angstrom": [[8.25, 4.92, 11.011], [6.756, 8.606, 14.293], [5.738, 10.232, 6.569], [5.884, 5.469, 13.755], [3.078, 3.819, 15.707], [4.54, 0.515, 10.938], [6.43, 6.566, 7.797], [1.081, 5.383, 11.774], [1.25, 0.537, 7.682], [0.655, 1.933, 5.562], [3.642, 8.702, 7.007], [6.142, 5.999, 9.319], [5.084, 9.877, 12.022], [5.087, 6.88, 10.374], [10.064, 1.375, 9.424], [7.526, 7.31, 12.2], [0.728, 7.141, 8.198], [2.218, 1.76, 9.816], [9.621, 7.134, 5.652], [8.644, 1.46, 8.536], [10.139, 5.967, 7.956], [3.02, 0.403, 5.889], [5.256, 4.615, 12.533], [10.319, 10.241, 13.7], [9.362, 5.871, 13.36], [9.938, 1.261, 14.062], [9.692, 7.064, 11.015], [2.989, 3.165, 14.273], [0.461, 9.756, 5.456], [7.54, 8.791, 12.903], [0.999, 1.764, 8.719], [6.243, 3.509, 11.745], [2.16, 6.698, 7.546], [1.25, 7.273, 9.693], [8.623, 2.478, 11.899], [4.944, 6.432, 7.083], [1.363, 0.512, 6.066], [7.779, 2.596, 9.459], [9.029, 9.457, 13.085], [7.773, 0.113, 8.31], [3.333, 0.468, 9.875], [8.379, 9.39, 6.14], [1.169, 8.027, 16.884], [7.14, 9.61, 7.197], [4.124, 10.233, 6.946], [3.674, 7.267, 7.718], [6.786, 9.928, 11.988], [10.28, 2.947, 6.546], [0.775, 6.82, 11.131], [8.672, 6.208, 11.913], [2.119, 9.338, 11.963], [7.706, 3.37, 10.938], [9.009, 8.199, 16.303], [0.056, 8.493, 7.603], [9.87, 8.713, 6.15], [4.44, 0.764, 14.85], [1.008, 10.408, 12.536], [1.458, 7.886, 12.162], [4.025, 3.7, 13.123], [1.463, 3.537, 13.758], [0.46, 9.379, 14.877], [9.252, 5.818, 6.599], [8.962, 2.128, 7.084], [5.188, 8.251, 11.288], [10.409, 8.969, 16.393], [9.746, 4.379, 5.956], [3.961, 7.389, 9.313], [6.796, 8.162, 7.86], [7.65, 5.815, 7.005], [4.055, 0.388, 8.44], [0.745, 3.134, 7.862], [2.358, 9.778, 10.409], [5.272, 6.552, 23.014], [8.765, 6.504, 20.877], [7.003, 2.311, 20.303], [0.902, 5.478, 13.875], [5.272, 2.668, 24.487], [7.233, 7.96, 20.413], [3.522, 3.964, 24.117], [4.193, 8.654, 20.476], [1.772, 2.669, 24.489], [7.024, 9.216, 24.114], [0.022, 0.186, 22.728], [7.022, 2.715, 22.532], [8.618, 1.327, 20.977], [5.275, 7.921, 24.485], [5.272, 10.361, 24.539], [1.641, 1.993, 20.693], [3.52, 2.714, 22.532], [3.527, 3.656, 17.655], [3.522, 9.215, 24.114], [4.017, 8.055, 18.604], [7.02, 3.965, 24.117], [1.278, 4.094, 20.198], [2.374, 6.476, 14.572], [1.154, 9.091, 19.714], [3.522, 0.187, 22.725], [10.291, 6.396, 18.626], [8.77, 6.551, 23.015], [0.026, 7.965, 22.528], [3.311, 3.881, 19.712], [9.852, 3.815, 19.854], [0.023, 9.212, 24.116], [1.491, 6.118, 20.815], [3.524, 5.437, 22.728], [3.549, 9.333, 12.734], [5.955, 9.427, 20.117], [1.772, 6.551, 23.012], [0.029, 10.379, 17.248], [2.77, 1.749, 18.004], [5.228, 2.305, 18.514], [8.773, 7.92, 24.486], [8.772, 10.362, 24.544], [8.522, 5.121, 19.207], [5.314, 1.483, 20.973], [4.222, 9.92, 15.725], [0.023, 2.712, 22.535], [1.208, 5.988, 17.215], [0.068, 7.601, 20.285], [3.594, 1.844, 20.006], [7.113, 6.836, 18.698], [5.274, 1.302, 23.014], [3.524, 7.964, 22.53], [1.772, 5.11, 24.54], [5.272, 5.111, 24.541], [6.656, 2.718, 17.136], [1.772, 1.301, 23.016], [8.774, 2.67, 24.489], [5.457, 4.514, 17.266], [6.966, 4.226, 19.965], [8.769, 5.11, 24.543], [7.021, 5.437, 22.727], [8.957, 8.97, 19.991], [7.026, 7.965, 22.529], [1.772, 7.919, 24.483], [7.025, 0.189, 22.726], [1.773, 10.36, 24.542], [5.151, 6.402, 18.073], [0.021, 3.965, 24.118], [3.198, 5.798, 17.575], [5.328, 6.933, 20.804], [8.228, 4.283, 17.345], [8.774, 1.302, 23.018], [0.02, 5.437, 22.729], [3.051, 1.536, 14.403], [3.382, 10.368, 19.816], [0.457, 2.356, 11.932], [8.079, 3.588, 14.897], [4.676, 5.697, 11.433], [0.064, 5.213, 15.728], [5.224, 0.422, 13.443], [4.463, 7.451, 14.459], [1.319, 4.123, 18.122], [7.861, 1.83, 18.518], [7.386, 1.691, 13.773], [6.994, 9.434, 16.715], [7.87, 5.802, 15.414], [9.78, 2.593, 16.245], [7.89, 1.254, 16.046], [2.63, 9.902, 17.68], [10.205, 0.526, 19.674], [5.691, 7.192, 16.375], [5.4, 1.875, 15.578]]}, "structure_after_r2SCAN": {"cell_angstrom": [10.5, 10.5, 30.0], "elements": "O O O O O O Si O O O O O Si Si O O Si O O Si O O Si Si O O O Si O Si Si O O O O O Si O O O Si O O Si Si Si O Si Si Si Si Si O O Si Si O O O O O Si O O Si O O O O O O O Hf O Hf Hf O Hf Hf Hf O Hf O O O O O O O Hf Hf O Hf Hf O O O O Hf O O O Hf O O O O Hf O O O O O Hf O O O Hf Hf Hf O Hf O O O Hf Hf O O O O O O O O O O Hf Hf O O O Hf O O O Sr O O O O Pr O O Pr Sr Pr Pr O Pr Pr O O", "tags": "1101110100001111010000111111010101100110101000101111100111111001100000012111212122221221212121112122112121121112211121111222212211221222212111221111111111111111111", "positions_angstrom": [[8.332, 4.76, 10.887], [6.487, 8.152, 14.194], [5.738, 10.232, 6.569], [5.699, 5.164, 13.691], [3.073, 3.447, 15.373], [4.538, 0.325, 10.957], [6.43, 6.566, 7.797], [0.953, 5.068, 11.644], [1.25, 0.537, 7.682], [0.655, 1.933, 5.562], [3.642, 8.702, 7.007], [6.142, 5.999, 9.319], [5.029, 9.649, 12.056], [5.032, 6.734, 10.383], [10.066, 1.341, 9.398], [7.401, 6.986, 12.066], [0.728, 7.141, 8.198], [2.207, 1.662, 9.826], [9.621, 7.134, 5.652], [8.644, 1.46, 8.536], [10.139, 5.967, 7.956], [3.02, 0.403, 5.889], [5.179, 4.346, 12.408], [10.229, 9.697, 13.702], [9.177, 5.477, 13.38], [9.93, 0.747, 14.063], [9.738, 6.984, 11.262], [2.961, 2.735, 13.967], [0.461, 9.756, 5.456], [7.359, 8.4, 12.878], [0.999, 1.764, 8.719], [6.265, 3.357, 11.638], [2.16, 6.698, 7.546], [1.154, 7.158, 9.713], [8.645, 2.302, 11.871], [4.944, 6.432, 7.083], [1.363, 0.512, 6.066], [7.766, 2.529, 9.43], [8.835, 9.048, 13.183], [7.773, 0.113, 8.31], [3.329, 0.356, 9.894], [8.379, 9.39, 6.14], [1.147, 7.298, 16.794], [7.14, 9.61, 7.197], [4.124, 10.233, 6.946], [3.674, 7.267, 7.718], [6.737, 9.631, 11.966], [10.28, 2.947, 6.546], [0.789, 6.57, 11.145], [8.652, 5.976, 11.918], [2.137, 9.026, 11.906], [7.745, 3.24, 10.931], [9.001, 7.555, 16.213], [0.056, 8.493, 7.603], [9.87, 8.713, 6.15], [4.288, 0.322, 14.813], [0.821, 9.843, 12.454], [1.772, 7.47, 12.082], [4.004, 3.289, 12.839], [1.462, 3.068, 13.411], [0.424, 8.747, 14.775], [9.252, 5.818, 6.599], [8.962, 2.128, 7.084], [5.105, 8.037, 11.352], [10.428, 8.275, 16.299], [9.746, 4.379, 5.956], [3.961, 7.389, 9.313], [6.796, 8.162, 7.86], [7.65, 5.815, 7.005], [4.055, 0.388, 8.44], [0.745, 3.134, 7.862], [2.334, 9.657, 10.391], [5.489, 5.494, 22.695], [9.016, 5.587, 20.586], [7.206, 1.356, 19.981], [0.696, 4.916, 13.74], [5.488, 1.61, 24.168], [7.514, 7.042, 20.071], [3.738, 2.906, 23.798], [4.424, 7.908, 20.229], [1.989, 1.61, 24.171], [7.24, 8.157, 23.796], [0.239, -0.873, 22.41], [7.238, 1.656, 22.214], [8.725, 0.268, 20.667], [5.491, 6.862, 24.166], [5.488, 9.302, 24.22], [1.874, 1.285, 20.226], [3.737, 1.655, 22.214], [3.726, 2.813, 17.182], [3.739, 8.156, 23.796], [4.001, 7.288, 18.441], [7.236, 2.906, 23.798], [1.534, 3.325, 19.649], [2.045, 5.897, 14.691], [1.369, 8.32, 19.586], [3.739, -0.872, 22.406], [10.645, 5.381, 18.405], [8.987, 5.492, 22.696], [0.242, 6.906, 22.21], [3.568, 3.118, 19.257], [10.13, 2.747, 19.382], [0.239, 8.153, 23.797], [1.733, 5.222, 20.529], [3.74, 4.378, 22.409], [3.506, 9.178, 12.733], [6.231, 8.488, 19.613], [1.988, 5.492, 22.694], [0.121, 9.697, 17.14], [3.058, 0.934, 17.701], [5.571, 1.454, 18.373], [8.989, 6.861, 24.167], [8.988, 9.303, 24.225], [8.792, 4.196, 19.045], [5.543, 0.483, 20.681], [4.04, 9.398, 15.55], [0.24, 1.654, 22.216], [1.444, 5.205, 16.769], [0.321, 6.744, 19.992], [3.884, 1.094, 19.694], [7.394, 5.861, 18.401], [5.49, 0.243, 22.696], [3.74, 6.905, 22.212], [1.988, 4.052, 24.221], [5.488, 4.052, 24.223], [6.82, 2.032, 16.884], [1.989, 0.242, 22.698], [8.99, 1.611, 24.171], [5.626, 3.821, 17.119], [7.279, 3.293, 19.846], [8.985, 4.052, 24.224], [7.237, 4.378, 22.408], [9.187, 8.028, 19.631], [7.242, 6.906, 22.211], [1.988, 6.86, 24.165], [7.241, -0.87, 22.408], [1.99, 9.301, 24.224], [5.217, 5.6, 18.126], [0.238, 2.906, 23.8], [3.352, 5.069, 17.357], [5.484, 6.025, 20.299], [8.394, 3.543, 17.181], [8.991, 0.243, 22.699], [0.236, 4.378, 22.41], [2.973, 1.104, 14.167], [3.608, 9.608, 19.601], [0.384, 1.704, 11.872], [7.678, 2.964, 14.952], [4.603, 5.454, 11.313], [-0.019, 4.319, 15.529], [5.249, 0.132, 13.485], [4.402, 7.01, 14.609], [1.538, 3.228, 17.574], [8.22, 1.086, 18.165], [7.431, 1.178, 13.602], [7.087, 8.865, 16.882], [7.711, 5.209, 15.567], [9.87, 1.974, 16.285], [7.687, 0.497, 15.775], [2.662, 9.112, 17.58], [10.483, -0.145, 19.487], [5.739, 6.573, 16.412], [5.017, 1.474, 15.716]]}, "notes_on_the_results": {"known_limit": "Where our DFT code holds a lanthanide's 4f shell in the core, it uses pslibrary's PAW files with an added f projector. That projector was set by agreement with VASP, so a repeat in VASP isn't wholly independent. "}, "run_times": ["melt and quench of 2 cells with the learned potential PET-MAD, 64 runs (163 atoms): 2,326 to 5,967 s each on 4 vCPUs (AMD EPYC, Intel Xeon).", "r²SCAN relaxation in our DFT code, 128 runs (163 atoms): 181 to 1,067 s each on 16 vCPUs (AMD EPYC, Intel Xeon).", "HSE06 single point in our DFT code, 4 runs (163 atoms): 485 to 1,467 s each on 16 vCPUs (AMD EPYC, Intel Xeon)."]}